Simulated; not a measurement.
{"formula": "Ag2AlTi2S6", "space_group": "C2/m", "property": "Bader charges", "method": {"name": "r²SCAN, with Bader's analysis of the density", "program": "our DFT code", "known_error": "In our tests on over 100 crystals, our DFT code's and VASP's mean charges of an element differed by 0.01 e in the median, and by about 0.3 e at most, in perchlorates, where our DFT code's match a calculation with all the electrons."}, "notes": ["A Bader charge is not an oxidation state: in a salt it's usually smaller, and in an alloy it also counts how the atoms share the space.", "Our own script averages the atoms' charges, and gives any maximum of the density on a bond between two like atoms of a non-metal or metalloid to those atoms.", "The remaining notes are on the crystal's structure and ground state.", "r²SCAN can choose the wrong magnetic order, or give one to a crystal that really has none."], "caution": "The crystal's structure or ground state is in some doubt; see the notes after the results.", "structure": {"cell": {"a": 6.095, "b": 10.654, "c": 8.071, "beta": 124.49}, "sites": [["Ag", "4g", 0, 0.1433, 0], ["Al", "2c", 0, 0, 0.5], ["Ti", "4h", 0, 0.3502, 0.5], ["S", "4i", 0.4942, 0, 0.719], ["S", "8j", 0.009, 0.1645, 0.3049]], "relaxed_in": "r²SCAN", "starting_structure": "a calculated one from the Alexandria database"}, "values": {"mean_charges_e": {"Ag": 0.47, "Al": 2.37, "Ti": 1.81, "S": -1.16}, "mean_basin_volumes_Å3": {"Ag": 20.9, "Al": 4.6, "Ti": 9.2, "S": 25.2}}, "ground_state": {"method": "r²SCAN", "program": "our DFT code", "energy_above_hull_meV_per_atom": 76, "magnetic_order": "antiferromagnetic"}, "notes_on_the_results": {"notes": ["The remaining notes are on the crystal's structure and ground state.", "The crystal's relaxation moved far from the starting structure.", "Without a U, the gap in r²SCAN of a compound with moments on an open d shell can be several times too narrow."]}, "run_times": {"this_property": ["Our DFT code, r²SCAN single point with Bader charges (22 atoms, 96 k-points, spin-polarised): 45 s on 16 vCPUs (AMD EPYC)."]}}